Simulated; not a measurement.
{"formula": "Cs2HfF6", "space_group": "P-3m1", "property": "relaxed structure and ground state", "method": {"name": "r²SCAN0", "program": "dft", "in_general": "The crystal is relaxed with density functional theory in a plane-wave PAW code, using r²SCAN0, a hybrid of r²SCAN with a quarter of exact exchange, with spin. DFT starts from a learned potential's guess (PET-MAD or PET-OMat) where that lies near the starting structure, and from the starting structure too where the guess goes far. A few collinear magnetic orders are tried wherever a moment survives, and the relaxation keeps the starting symmetry unless such an order lowers it. All this is at 0 K, for perfectly ordered crystals, without zero-point energy, spin–orbit coupling, a Hubbard U or long-range dispersion forces. Here r²SCAN relaxes each crystal first and searches its magnetic orders. r²SCAN0 then relaxes it again on a coarser k-mesh, and its energy is corrected to the usual mesh by the change that r²SCAN shows between the two. In HSE06, where we tested it, that leaves an error of about 2 meV per atom in an insulator, and up to 20 in a metal. Where both functionals give a crystal no moments and a gap of over 0.15 eV, and r²SCAN shows that the coarser mesh displaces its structure, that is corrected in the same way."}, "values": {"volume_Å3_per_atom": 19.39, "density_g_per_cm3": 5.31, "formation_energy_eV_per_atom": -3.796, "band_gap_eV": 10.89, "least_direct_gap_eV": 10.89, "magnetic_order": "none"}, "structure": {"cell": {"a": 6.369, "c": 4.968}, "sites": [["Cs", "2d", "1/3", "2/3", 0.3049], ["Hf", "1a", 0, 0, 0], ["F", "6i", 0.151, 0.849, 0.7782]], "relaxed_in": "r²SCAN0", "starting_structure": "a measured one from the Crystallography Open Database", "before_relaxation": {"space_group": "P-3m1", "cell": {"a": 6.39, "c": 5}, "sites": [["Cs", "2d", "1/3", "2/3", 0.308], ["Hf", "1a", 0, 0, 0], ["F", "6i", 0.16, 0.84, 0.802]]}}, "measured": ["Measured at an unlisted temperature: a = 6.390 Å and c = 5.000 Å (Bode and Teufer, Zeitschrift für anorganische und allgemeine Chemie 283, 18, 1956; COD 1534289). The relaxed volume is 1.3% smaller. In the measured cell, the relaxed fractional coordinates put every atom within 0.16 Å of its measured place."], "notes_on_the_results": {"notes": ["Relaxed Cs₂HfF₆: space group P-3m1, 9 atoms in the primitive cell, 19.39 Å³ per atom, 5.31 g/cm³", "Neighbours: Cs has 12 F (3 at 3.09, 6 at 3.22 and 3 at 3.30 Å) [CsF₁₂ anticuboctahedron]. Hf has 6 F at 2.00 Å [HfF₆ octahedron]. F has 1 Hf at 2.00 Å and 4 Cs (1 at 3.09, 2 at 3.22 and 1 at 3.30 Å). The shortest Cs–Hf distance is 3.98 Å.", "DFT ends in this structure both from the starting structure and from a learned potential's guess.", "Formation energy: −3.796 eV per atom, from bcc Cs (space group Im-3m), hcp Hf (space group P6_3/mmc) and F₂ molecules.", "Magnetism: no moments.", "r²SCAN had relaxed the crystal to 19.54 Å³ per atom.", "Band gap (r²SCAN0): 10.89 eV, direct, at Γ. The valence bands are as high at a point near k = (0.06, 0.06, 0), to within 0.01 eV. On this structure r²SCAN's gap is 8.33 eV, and direct. Here k is in the reciprocal axes of the conventional cell."]}, "run_times": {"this_calculation": ["r²SCAN single point, 5 runs (9 atoms): from 2 s (36 k-points) to 6 s (60 k-points, spin-polarised) on 4 vCPUs (AMD EPYC), summing to 23 s.", "r²SCAN relaxation, 2 runs (9 atoms, 4 steps): 7 s (36 k-points) and 10 s (60 k-points) on 4 vCPUs (AMD EPYC).", "r²SCAN0 relaxation (9 atoms, 36 k-points, 4 steps): 2.9 min on 16 vCPUs (AMD EPYC).", "r²SCAN single point with band energies, 2 runs (9 atoms, 60 k-points): 3 s (bands at 15 k-points) and 5 s (bands at 69 k-points) on 4 vCPUs (AMD EPYC).", "r²SCAN0 single point with band energies (9 atoms, 36 k-points, bands at 2 k-points): 33 s on 16 vCPUs (AMD EPYC).", "Together these used 58 vCPU-minutes."]}}